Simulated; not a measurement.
{"formula": "TaP4", "space_group": "C2/c", "property": "Bader charges", "method": {"name": "r²SCAN, with Bader's analysis of the density", "program": "our DFT code", "known_error": "In our tests on over 100 crystals, our DFT code's and VASP's mean charges of an element differed by 0.01 e in the median, and by about 0.3 e at most, in perchlorates, where our DFT code's match a calculation with all the electrons."}, "notes": ["Sites are numbered by element in the order of the structure's list, and are given only where an element's atoms differ by 0.05 e or more.", "A Bader charge is not an oxidation state: in a salt it's usually smaller, and in an alloy it also counts how the atoms share the space.", "Our own script averages the atoms' charges, and gives any maximum of the density on a bond between two like atoms of a non-metal or metalloid to those atoms.", "Electrons between the atoms, as in an electride, count as an atom's unless the density has a maximum there.", "The values leave out spin–orbit coupling."], "values": {"mean_charges_e": {"Ta": 1.42, "P": -0.35}, "charges_of_unlike_sites_e": {"P1": -0.52, "P2": -0.19}, "mean_basin_volumes_Å3": {"Ta": 14.3, "P": 18.0}}, "structure": {"cell": {"a": 5.391, "b": 11.426, "c": 6.008, "beta": 110.95}, "sites": [["Ta", "4e", 0, 0.0631, 0.25], ["P", "8f", 0.2198, 0.4071, 0.3168], ["P", "8f", 0.222, 0.273, 0.8123]], "relaxed_in": "r²SCAN", "starting_structure": "a calculated one from the Open Quantum Materials Database"}, "ground_state": {"method": "r²SCAN", "program": "our DFT code", "energy_above_hull_meV_per_atom": 75, "magnetic_order": "none"}, "run_times": {"this_property": ["Our DFT code, r²SCAN single point with Bader charges (10 atoms, 525 k-points): 11 s on 16 vCPUs (AMD EPYC)."]}}